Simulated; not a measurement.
{"formula": "LaPtSb", "space_group": "P6_3/mmc", "property": "Bader charges", "method": {"name": "r²SCAN+rVV10, with Bader's analysis of the density", "program": "our DFT code", "known_error": "In our tests on over 100 crystals, our DFT code's and VASP's mean charges of an element differed by 0.01 e in the median, and by about 0.3 e at most, in perchlorates, where our DFT code's match a calculation with all the electrons."}, "notes": ["A Bader charge is not an oxidation state: in a salt it's usually smaller, and in an alloy it also counts how the atoms share the space.", "Our own script averages the atoms' charges, and gives any maximum of the density on a bond between two like atoms of a non-metal or metalloid to those atoms.", "Electrons between the atoms, as in an electride, count as an atom's unless the density has a maximum there.", "The values leave out spin–orbit coupling."], "values": {"mean_charges_e": {"La": 1.66, "Pt": -1.26, "Sb": -0.4}, "mean_basin_volumes_Å3": {"La": 21.9, "Pt": 26.8, "Sb": 26.8}}, "structure": {"cell": {"a": 4.573, "c": 8.338}, "sites": [["La", "2a", 0, 0, 0], ["Pt", "2c", "1/3", "2/3", 0.25], ["Sb", "2d", "1/3", "2/3", 0.75]], "relaxed_in": "r²SCAN+rVV10", "starting_structure": "a calculated one, made by putting other elements into a structure from the Materials Project or the Crystallography Open Database and relaxing it with the learned potential PET-OMat"}, "ground_state": {"method": "r²SCAN+rVV10", "program": "our DFT code", "energy_above_hull_meV_per_atom": 0, "magnetic_order": "none"}, "run_times": {"this_property": ["Our DFT code, r²SCAN+rVV10 single point with Bader charges (6 atoms, 726 k-points): 18 s on 4 vCPUs (AMD EPYC)."]}}